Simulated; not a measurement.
{"formula": "TlBS3", "space_group": "P2_1/c", "property": "elastic stiffness", "method": {"name": "r²SCAN, from the stresses under strains of about 1% with the atoms relaxed, at 0 K", "program": "dft", "known_error": "In our tests of r²SCAN on semiconductors and insulators without moments, the bulk modulus was typically 6% from the measured one (167 crystals), and the shear modulus 4%, mostly too high (57)."}, "notes": ["The constants are the independent ones, in Voigt's notation, with x along a and y in the plane of a and b.", "The first three moduli are a polycrystal's, as Hill's means of Reuss's and Voigt's bounds, and they give the sound speeds and the Debye temperature. The hydrostatic bulk modulus is a single crystal's, in the limit of zero pressure. The minimum conductivity is Cahill's estimate of what vibrations alone would carry in the same solid fully disordered, at high temperature, and isn't the crystal's.", "An elastically stable crystal can still have unstable vibrations.", "The values leave out spin–orbit coupling.", "The remaining notes are on the crystal's structure and ground state.", "The gap in r²SCAN is typically 20 to 30% too narrow, by our tests.", "With spin–orbit coupling a gap in r²SCAN is usually too narrow, so it needn't be nearer the real one than the gap without."], "caution": "Some of these results are doubtful; see the notes after them.", "values": {"bulk_modulus_GPa": 22.4, "shear_modulus_GPa": 11.5, "young_modulus_GPa": 29.4, "poisson_ratio": 0.28, "elastically_stable": true, "elastic_constants_GPa": {"C11": 35.0, "C12": 12.1, "C13": 16.8, "C22": 30.1, "C23": 7.2, "C33": 82.5, "C44": 8.3, "C55": 13.5, "C66": 10.5, "C15": -1.5, "C25": 3.8, "C35": -22.1, "C46": -0.2}, "density_g_per_cm3": 4.68, "hydrostatic_bulk_modulus_GPa": 20.3, "bulk_modulus_bounds_GPa": [20.3, 24.4], "shear_modulus_bounds_GPa": [9.1, 13.9], "universal_anisotropy_index": 2.9, "bulk_over_shear_modulus": 1.95, "young_moduli_along_x_y_z_GPa": [27.6, 22.8, 37.6], "linear_compressibilities_along_x_y_z_per_TPa": [16.4, 22.8, 9.9], "longitudinal_sound_speed_km_per_s": 2.84, "transverse_sound_speed_km_per_s": 1.57, "mean_sound_speed_km_per_s": 1.74, "debye_temperature_K": 185, "minimum_lattice_thermal_conductivity_W_per_m_K": 0.42}, "structure": {"cell": {"a": 6.954, "b": 11.937, "c": 5.796, "beta": 113.43}, "sites": [["Tl", "4e", 0.2485, 0.087, 0.2737], ["B", "4e", 0.1997, 0.7298, 0.1416], ["S", "4e", 0.0347, 0.6967, 0.7973], ["S", "4e", 0.31, 0.5962, 0.3299], ["S", "4e", 0.4441, 0.6816, 0.6694]], "relaxed_in": "r²SCAN", "starting_structure": "a measured one from the Crystallography Open Database"}, "ground_state": {"method": "r²SCAN", "program": "dft", "energy_above_hull_meV_per_atom": 8, "magnetic_order": "none"}, "notes_on_the_results": {"notes": ["The crystal is so anisotropic that its polycrystal's shear modulus, and what follows from that, is only a rough guide."]}, "run_times": {"this_property": ["r²SCAN relaxation in a fixed cell for the elastic constants, 9 runs (20 atoms, 48 k-points): from 11 s (1 step) to 47 s (6 steps) on 16 vCPUs (AMD EPYC), summing to 4.0 min."]}}